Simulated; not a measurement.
{"formula": "MnPt6In", "space_group": "P4/mmm", "property": "magnetic moments under pressure", "method": {"name": "r²SCAN, from cells of slightly less and more volume with the shape and atoms relaxed, at 0 K", "program": "dft", "known_error": "In our tests of r²SCAN on three strongly magnetic metals, the net moment's fall with pressure was within 12% of the measured one in two of them, but three times too small in YFe₂, and in 29 crystals whose d ln m/d ln V was 1 or more, another meta-GGA found no magnetic order in half, and typically differed by a factor of two in the rest."}, "notes": ["The values leave out spin–orbit coupling.", "The remaining notes are on the crystal's structure and ground state.", "r²SCAN can give a metal moments that are too large, or that the real one lacks, and can choose the wrong order."], "structure": {"cell": {"a": 3.965, "c": 7.922}, "sites": [["Mn", "1a", 0, 0, 0], ["Pt", "1c", 0.5, 0.5, 0], ["Pt", "1d", 0.5, 0.5, 0.5], ["Pt", "4i", 0, 0.5, 0.2416], ["In", "1b", 0, 0, 0.5]], "relaxed_in": "r²SCAN", "starting_structure": "a calculated one from the Alexandria database"}, "values": {"log_moment_slope_with_log_volume": 0.6, "hydrostatic_bulk_modulus_GPa": 222}, "ground_state": {"method": "r²SCAN", "program": "dft", "energy_above_hull_meV_per_atom": 5, "magnetic_order": "ferromagnetic"}, "notes_on_the_results": {"notes": ["With 2% less and more volume (steps of 0.02 in ln V), and the shape and atoms relaxed, in the same magnetic order, the pressure changes by +4.68 and −4.21 GPa, which is a bulk modulus of 222 GPa. Each 1% of volume changes a by 0.33% and c by 0.34%.", "The integral of the spin density's size, which is 0.66 μB per atom, changes by −1.15% when squeezed and by +1.24% when stretched, so d ln m/d ln V is 0.60. The net moment changes by −0.051 and +0.057 μB per formula unit."]}, "run_times": {"this_property": ["r²SCAN relaxation in a fixed cell, 7 runs (8 atoms, 810 k-points, spin-polarised): from 11 s (1 step) to 23 s (3 steps) on 16 vCPUs (AMD EPYC), summing to 1.8 min."]}}